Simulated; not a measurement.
{"formula": "Rb2TeBr6", "space_group": "Fm-3m", "property": "relaxed structure and ground state", "method": {"name": "rev-vdW-DF2", "program": "VASP 6.6.1", "in_general": "The crystal is relaxed with density functional theory in VASP, a plane-wave PAW code, using rev-vdW-DF2, a nonlocal van der Waals functional, with spin. DFT starts from a learned potential's guess (PET-MAD or PET-OMat) where that lies near the starting structure, and from the starting structure too where the guess goes far. A few collinear magnetic orders are tried wherever a moment survives, and the relaxation keeps the starting symmetry unless such an order lowers it. All this is at 0 K, for perfectly ordered crystals, without zero-point energy, spin–orbit coupling or a Hubbard U. VASP gives the energies, forces and stresses, and our own optimiser moves the atoms and the cell, with the stress corrected for the finite cutoff."}, "structure": {"cell": {"a": 10.74}, "sites": [["Rb", "8c", 0.25, 0.25, 0.25], ["Te", "4a", 0, 0, 0], ["Br", "24e", 0.2537, 0, 0]], "relaxed_in": "rev-vdW-DF2", "starting_structure": "a calculated one from the Materials Project", "before_relaxation": {"space_group": "Fm-3m", "cell": {"a": 11.128}, "sites": [["Rb", "8c", 0.25, 0.25, 0.25], ["Te", "4a", 0, 0, 0], ["Br", "24e", 0.2457, 0, 0]]}}, "values": {"volume_Å3_per_atom": 34.41, "density_g_per_cm3": 4.17, "formation_energy_eV_per_atom": -1.077, "band_gap_eV": 1.78, "least_direct_gap_eV": 2.09, "magnetic_order": "none"}, "notes_on_the_results": {"notes": ["Relaxed Rb₂TeBr₆: space group Fm-3m, 9 atoms in the primitive cell, 34.41 Å³ per atom, 4.17 g/cm³", "Neighbours: Rb has 12 Br at 3.80 Å [RbBr₁₂ cuboctahedron]. Te has 6 Br at 2.73 Å [TeBr₆ octahedron]. Br has 1 Te at 2.73 Å and 4 Rb at 3.80 Å.", "Formation energy: −1.077 eV per atom, from bcc Rb (space group Im-3m), trigonal Te (space group P3_121) and solid Br₂ (space group Cmce).", "Magnetism: no moments survive from a start with parallel spins.", "Band gap (rev-vdW-DF2): 1.78 eV, indirect, from W to L. The least direct gap is 2.09 eV, at L."]}, "run_times": {"this_calculation": ["The learned potential PET-MAD, first guess at the structure, which DFT may not use (9 atoms): 13 s on 4 vCPUs (AMD EPYC).", "VASP, rev-vdW-DF2 single point, 2 runs (9 atoms): 41 s (16 k-points, spin-polarised, light settings) and 44 s (4×4×4 k-mesh) on 16 vCPUs (AMD EPYC).", "The learned potential PET-OMat, finite-difference Hessian to precondition DFT's relaxation (9 atoms): 8 s on 4 vCPUs (AMD EPYC).", "VASP, rev-vdW-DF2 relaxation (9 atoms, 16 k-points, 4 steps): 2.0 min on 16 vCPUs (AMD EPYC).", "VASP, rev-vdW-DF2 single point with band energies (9 atoms, 3×3×3 k-mesh, bands at 33 k-points): 69 s on 16 vCPUs (AMD EPYC).", "Together these used 74 vCPU-minutes."]}}